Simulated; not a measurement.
{"formula": "RbKZn2BiAs", "space_group": "P3m1", "property": "Bader charges", "method": {"name": "r²SCAN+rVV10, with Bader's analysis of the density", "program": "our DFT code", "known_error": "In our tests on over 100 crystals, our DFT code's and VASP's mean charges of an element differed by 0.01 e in the median, and by about 0.3 e at most, in perchlorates, where our DFT code's match a calculation with all the electrons."}, "notes": ["Sites are numbered by element in the order of the structure's list, and are given only where an element's atoms differ by 0.05 e or more.", "A Bader charge is not an oxidation state: in a salt it's usually smaller, and in an alloy it also counts how the atoms share the space.", "Our own script averages the atoms' charges, and gives any maximum of the density on a bond between two like atoms of a non-metal or metalloid to those atoms.", "Electrons between the atoms, as in an electride, count as an atom's unless the density has a maximum there.", "The values leave out spin–orbit coupling."], "caution": "The crystal's structure or ground state is in some doubt; see the notes after the results.", "values": {"mean_charges_e": {"Rb": 0.74, "K": 0.77, "Zn": 0.23, "Bi": -0.85, "As": -1.13}, "charges_of_unlike_sites_e": {"Zn1": 0.35, "Zn2": 0.12}, "mean_basin_volumes_Å3": {"Rb": 29.8, "K": 22.4, "Zn": 22.6, "Bi": 45.5, "As": 39.5}}, "structure": {"cell": {"a": 4.455, "c": 10.608}, "sites": [["Rb", "1a", 0, 0, 0], ["K", "1a", 0, 0, 0.4764], ["Zn", "1b", "1/3", "2/3", 0.2484], ["Zn", "1c", "2/3", "1/3", 0.7201], ["Bi", "1b", "1/3", "2/3", 0.7334], ["As", "1c", "2/3", "1/3", 0.2468]], "relaxed_in": "r²SCAN+rVV10", "starting_structure": "a calculated one from the Open Quantum Materials Database"}, "ground_state": {"method": "r²SCAN+rVV10", "program": "our DFT code", "energy_above_hull_meV_per_atom": 58, "magnetic_order": "none"}, "notes_on_the_results": {"notes": ["The remaining notes are on the crystal's structure and ground state.", "The ground state's bands, in r²SCAN+rVV10, touch or overlap only slightly, and that functional can close a real gap."]}, "run_times": {"this_property": ["Our DFT code, r²SCAN+rVV10 single point with Bader charges (6 atoms, 605 k-points): 47 s on 4 vCPUs (Intel Xeon)."]}}